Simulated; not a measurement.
{"formula": "MnB2O4", "space_group": "P2_1/c", "property": "effective masses", "method": {"name": "r²SCAN+U without spin–orbit coupling or phonons, as the bare bands' conductivity masses, averaged over each edge's carriers at 300 K", "program": "The DFT code and BoltzTraP2 26.3.1"}, "notes": ["A carrier's mass is the harmonic mean over directions.", "The distance to the next band is the least at one k-point, among the states within 0.1 eV of the edge.", "The moments are held in their order, which a real crystal may have lost at 300 K. Another order, even of nearly the same energy, can halve or double a heavy mass.", "Values are capped at 50 mₑ. A heavier mass is only rough, and the interpolation's noise can make it far too light.", "These masses can depend strongly on the U, and with the same U two codes differed by a quarter in one of our tests. Real carriers in such a crystal may hop as small polarons, which are left out.", "Coordinates of k are in the reciprocal axes of the conventional cell.", "The remaining notes are on the crystal's structure and ground state.", "In our tests on oxides of divalent Mn or Ni, the gap in r²SCAN with a U was mostly too narrow, by up to 1.8 eV.", "r²SCAN+U can choose the wrong magnetic order, or give one to a crystal that really has none."], "caution": "Some of these results are doubtful; see the notes after them.", "structure": {"cell": {"a": 7.121, "b": 7.468, "c": 8.79, "beta": 94.13}, "sites": [["Mn", "4e", 0.0003, 0.2141, 0.3754], ["Mn", "4e", 0.4705, 0.7425, 0.6426], ["B", "4e", 0.1824, 0.0679, 0.1378], ["B", "4e", 0.2055, 0.5637, 0.3684], ["B", "4e", 0.302, 0.1005, 0.6199], ["B", "4e", 0.3119, 0.5977, 0.8838], ["O", "4e", 0.0097, 0.5044, 0.3289], ["O", "4e", 0.1685, 0.2481, 0.5813], ["O", "4e", 0.2217, 0.7481, 0.3067], ["O", "4e", 0.2315, 0.559, 0.0316], ["O", "4e", 0.2603, 0.5587, 0.5309], ["O", "4e", 0.297, 0.0618, 0.2858], ["O", "4e", 0.3226, 0.0575, 0.7835], ["O", "4e", 0.4891, 0.1568, 0.5791]], "relaxed_in": "r²SCAN+U (U = 1.7 eV on Mn)", "starting_structure": "a calculated one from the Materials Project"}, "values": {"electron_mass_mₑ": 7.8, "electron_masses_by_direction_mₑ": {"at 6° from [10−1]": 5.9, "along b": 7.7, "at 6° from [101]": 12}, "electron_density_of_states_mass_mₑ": 4.6, "effective_density_of_conduction_states_at_300_K_per_cm3": 2.5e+20, "conduction_bottom_at": "Γ", "distance_to_the_next_conduction_band_of_its_spin_eV": 0.01, "hole_mass_mₑ": 9.2, "hole_masses_by_direction_mₑ": {"along b": 5.5, "normal to the bc plane": 7.7, "along c": "over 50"}, "hole_density_of_states_mass_mₑ": 7.6, "effective_density_of_valence_states_at_300_K_per_cm3": 5.3e+20, "valence_top_at": "zone-boundary point k = (0, 0, 0.5)", "distance_to_the_next_valence_band_of_its_spin_eV": 0.01}, "ground_state": {"method": "r²SCAN+U", "program": "dft", "energy_above_hull_meV_per_atom": 20, "magnetic_order": "antiferromagnetic"}, "notes_on_the_results": {"notes": ["Holes, whose edge lies at the zone-boundary point k = (0, 0, 0.5): 5.50 mₑ along b, 7.67 normal to the bc plane and 66 along c, with a harmonic mean of 9.17. Their density-of-states mass, with all bands and valleys, is 7.63 mₑ. At the edge's own wavevector, the next band of its spin lies 0.15 eV lower. Among the states within 0.1 eV of the edge, that vertical distance falls to about 0.01 eV."], "on_the_method": {"known_error": "We have no test on magnets or on bands as narrow as its electrons' and holes', whose masses depend strongly on the functional and the U, and whose real carriers often hop as small polarons."}}, "run_times": {"this_property": ["r²SCAN+U single point with band energies, 8 runs (56 atoms, 90 k-points, spin-polarised): from 85 s (bands at 61 k-points) to 4.2 min (bands at 220 k-points) on 16 vCPUs (AMD EPYC), summing to 22 min.", "BoltzTraP2, band interpolation and Boltzmann transport (56 atoms, 34 bands, 539 irreducible k-points): 13 s on 4 vCPUs (Intel Xeon).", "Together these used 5.8 vCPU-hours."]}}